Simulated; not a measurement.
{"formula": "Ga2TeS2", "space_group": "I4_1md", "property": "phonon spectrum", "method": {"name": "harmonic phonons by finite displacements in r²SCAN+rVV10", "program": "The DFT code for the forces and phonopy 4.13 for the interpolation, with our own scripts for the force constants and sums", "known_error": "In our tests of r²SCAN on insulators without moments, the highest optical frequency at Γ, without any longitudinal shift, was typically 1.3% from the measured one (91 crystals) and the entropy at 298 K 1.2% (62), with nine in ten within about 6 and 4%, but one soft polar mode was 30% too low."}, "notes": ["The force constants are from frozen waves at 4 distinct wavevectors, on a superlattice that is at least 14 Å across.", "The LO–TO splitting is from Born charges and ε∞ found by perturbation theory with r²SCAN.", "The sums over the modes are given whether or not the crystal survives to each temperature, and leave out anharmonicity and thermal expansion.", "An instability between the calculated wavevectors could be missed, as could a weak one to a uniform strain.", "The Debye temperature is that of a Debye spectrum with the same mean frequency, and can lie far from the usual one, which rests on the sound waves.", "The dispersion's lines are in the reciprocal axes of the conventional cell, and run from Γ up to the wave that doubles the primitive cell. A point with * is interpolated, which is least sure for the lowest branches, and can make a real mode imaginary. At ζ = 0 the longitudinal modes have their shift for that direction.", "Wavevectors q are in the reciprocal axes of the conventional cell.", "The values leave out spin–orbit coupling.", "The remaining notes are on the crystal's structure and ground state.", "The gap in r²SCAN+rVV10 is typically 20 to 30% too narrow, by our tests.", "With spin–orbit coupling a gap in r²SCAN+rVV10 is usually too narrow, so it needn't be nearer the real one than the gap without."], "values": {"has_imaginary_modes": false, "highest_frequency_cm-1": 392, "optical_frequencies_at_gamma_cm-1": [55, 55, 65, 72, 72, 80, 114, 114, 116, 128, 201, 203, 203, 214, 229, 260, 271, 271, 284, 321, 321, 329, 331, 342, 342, 358, 392], "frequencies_at_zone_boundary_cm-1": {"q = (1/2, 0, 1/2)": [37, 42, 47, 50, 62, 67, 84, 86, 92, 106, 122, 122, 149, 175, 199, 201, 218, 225, 262, 275, 280, 296, 315, 319, 328, 341, 344, 347, 370, 385], "q = (1/2, 1/2, 0)": [38, 38, 52, 52, 74, 74, 85, 85, 102, 102, 126, 126, 155, 155, 197, 197, 218, 218, 267, 267, 298, 298, 320, 320, 337, 337, 343, 343, 376, 376], "q = (0, 0, 1)": [40, 40, 54, 54, 71, 71, 81, 81, 101, 101, 123, 123, 176, 176, 198, 198, 222, 222, 273, 273, 279, 279, 316, 316, 338, 338, 340, 340, 379, 379]}, "dispersion_cm-1": {"(ζ, 0, 0)": {"ζ = 0": [0, 0, 0, 55, 57, 65, 72, 72, 80, 114, 115, 116, 128, 201, 203, 206, 214, 229, 260, 271, 284, 301, 321, 329, 331, 337, 342, 342, 358, 392], "ζ = 1/2*": [42, 44, 46, 49, 64, 76, 85, 85, 86, 106, 121, 122, 142, 179, 199, 200, 220, 225, 264, 272, 281, 299, 318, 319, 334, 340, 341, 346, 365, 386], "ζ = 1": [40, 40, 54, 54, 71, 71, 81, 81, 101, 101, 123, 123, 176, 176, 198, 198, 222, 222, 273, 273, 279, 279, 316, 316, 338, 338, 340, 340, 379, 379]}, "(ζ, ζ, 0)": {"ζ = 0": [0, 0, 0, 55, 57, 65, 72, 72, 80, 114, 115, 116, 128, 201, 203, 206, 214, 229, 260, 271, 284, 301, 321, 329, 331, 337, 342, 342, 358, 392], "ζ = 1/4*": [31, 36, 45, 55, 64, 68, 73, 84, 86, 110, 119, 124, 130, 185, 195, 209, 218, 222, 262, 274, 287, 299, 318, 328, 331, 336, 344, 346, 359, 389], "ζ = 1/2": [38, 38, 52, 52, 74, 74, 85, 85, 102, 102, 126, 126, 155, 155, 197, 197, 218, 218, 267, 267, 298, 298, 320, 320, 337, 337, 343, 343, 376, 376]}, "(0, 0, ζ)": {"ζ = 0": [0, 0, 0, 55, 55, 65, 72, 72, 80, 114, 114, 116, 131, 201, 203, 203, 215, 229, 260, 271, 271, 284, 321, 321, 329, 342, 342, 348, 374, 392], "ζ = 1/2*": [29, 29, 55, 56, 56, 74, 77, 77, 78, 114, 117, 117, 147, 196, 201, 201, 215, 228, 264, 276, 276, 280, 317, 317, 329, 341, 341, 347, 372, 389], "ζ = 1": [40, 40, 54, 54, 71, 71, 81, 81, 101, 101, 123, 123, 176, 176, 198, 198, 222, 222, 273, 273, 279, 279, 316, 316, 338, 338, 340, 340, 379, 379]}}, "density_of_states": {"bin_width_cm-1": 20, "percent_of_modes": [0, 4, 10, 8, 8, 5, 6, 2, 2, 5, 7, 3, 0, 7, 6, 5, 6, 9, 4, 3]}, "mean_frequency_cm-1": 198, "mean_frequency_by_element_cm-1": {"Ga": 176, "Te": 96, "S": 272}, "debye_temperature_of_the_mean_frequency_K": 381, "widest_gap_cm-1": 31, "branch_groups": [{"branches": 18, "range_cm-1": [0, 229], "kinetic_energy_percent": {"Ga": 49, "Te": 33, "S": 18}}, {"branches": 4, "range_cm-1": [260, 301], "kinetic_energy_percent": {"S": 74, "Ga": 26}}, {"branches": 6, "range_cm-1": [314, 348], "kinetic_energy_percent": {"S": 71, "Ga": 29}}, {"branches": 2, "range_cm-1": [357, 392], "kinetic_energy_percent": {"S": 81, "Ga": 19}}], "zero_point_energy_meV_per_atom": 36.9, "vibrational_free_energy_meV_per_atom": {"50 K": 36, "100 K": 32, "200 K": 12, "298 K": -17, "600 K": -148, "1000 K": -381}, "vibrational_entropy_J_per_K_mol_atoms": {"50 K": 4.9, "100 K": 12.2, "200 K": 24.2, "298 K": 32.9, "600 K": 49.4, "1000 K": 61.9}, "isochoric_heat_capacity_J_per_K_mol_atoms": {"50 K": 7.5, "100 K": 13.8, "200 K": 20.4, "298 K": 22.7, "600 K": 24.3, "1000 K": 24.7}, "isochoric_specific_heat_at_298_K_J_per_g_K": 0.342, "mean_on_site_force_constant_N_per_m": {"Ga": 169, "Te": 103, "S": 157}, "rms_displacement_along_one_axis_at_298_K_Å": {"Ga": 0.108, "Te": 0.131, "S": 0.105}, "rms_displacement_along_one_axis_at_0_K_Å": {"Ga": 0.045, "Te": 0.045, "S": 0.051}, "rms_displacement_by_axis_at_298_K_Å": {"Ga": {"c": 0.107, "perpendicular to c": 0.108}, "Te": {"c": 0.113, "perpendicular to c": 0.14}, "S": {"c": 0.103, "perpendicular to c": 0.105}}}, "structure": {"cell": {"a": 7.079, "c": 10.117}, "sites": [["Ga", "8b", 0, 0.2222, 0], ["Te", "4a", 0, 0, 0.5883], ["S", "8b", 0, 0.2579, 0.2248]], "relaxed_in": "r²SCAN+rVV10", "starting_structure": "a calculated one from the Materials Project"}, "ground_state": {"method": "r²SCAN+rVV10", "program": "dft", "energy_above_hull_meV_per_atom": 0, "magnetic_order": "none"}, "notes_on_the_results": {"notes": ["The optical frequencies at Γ are without the shift of the longitudinal modes, which takes none above the highest.", "The zone's boundary is listed only where a wave doubles the cell. The softest mode there has 53% of its kinetic energy on Te, 33% on Ga and 14% on S, and moves the atoms mostly perpendicular to c. Te moves furthest."]}, "run_times": {"this_property": ["r²SCAN+rVV10 single point, 11 runs (10 atoms, 4×4×4 k-mesh): 15 to 22 s each on 4 vCPUs (AMD EPYC), summing to 3.9 min.", "r²SCAN+rVV10 single point, 31 runs (20 atoms, 32 k-points): 11 to 21 s each on 16 vCPUs (AMD EPYC), summing to 7.6 min.", "r²SCAN DFPT permittivity and Born charges with their ground state (10 atoms, 75 k-points, further k-points of its own for the field's response): 14 s on 16 vCPUs (AMD EPYC).", "phonopy, phonon spectrum and thermal properties from given force constants (10 atoms): 3 s on 4 vCPUs (AMD EPYC).", "phonopy, phonon density of states from given force constants (10 atoms): 2 s on 4 vCPUs (AMD EPYC).", "phonopy, phonon dispersion from given force constants (10 atoms): 1 s on 4 vCPUs (AMD EPYC).", "Together these used 2.4 vCPU-hours."]}}